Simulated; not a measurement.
{"formula": "Mg2GaCr3S8", "space_group": "R-3m", "property": "refractive index and optical absorption", "method": {"name": "r²SCAN by independent particles, moved to HSE06's gap, without excitons, local fields, phonons or spin–orbit coupling", "program": "dft", "known_error": "We have no test on magnets, and in our tests on 54 other crystals with direct gaps over 1.2 eV, it missed the refractive index measured below the gap by 3% on average."}, "notes": ["In a magnet one shift for all transitions is crude, and those within an ion's own shell, which colour many such crystals, are missing.", "HSE06 can open a false gap in a magnetic chalcogenide, pnictide or intermetallic compound of V, Cr, Fe, Co or Ni that is really a metal, or make a real gap far too wide: in one of our tests three times the measured one.", "The onsets share the error of HSE06's gap. In our tests on 44 magnetic insulators of 3d metals, HSE06 missed the measured gap, mostly an edge of absorption, by 0.7 eV on average, and was usually too wide.", "The remaining notes are on the crystal's structure and ground state.", "r²SCAN can choose the wrong magnetic order, or give one to a crystal that really has none."], "caution": "The crystal's structure or ground state is in some doubt; see the notes after the results.", "structure": {"cell": {"a": 7.217, "c": 17.694}, "sites": [["Mg", "6c", 0, 0, 0.3756], ["Ga", "3a", 0, 0, 0], ["Cr", "9d", 0.5, 0, 0.5], ["S", "6c", 0, 0, 0.2378], ["S", "18h", 0.151, 0.849, 0.0887]], "relaxed_in": "r²SCAN", "starting_structure": "a calculated one from the Materials Project"}, "values": {"refractive_index_at_long_wavelengths": 2.63, "electronic_permittivity": 6.91, "refractive_index_at_589_nm": 2.89, "refractive_index_at_589_nm_by_polarisation": {"across c": 2.91, "along c": 2.87}, "birefringence_at_long_wavelengths": 0.027, "birefringence_at_589_nm": 0.041, "abbe_number": null, "onset_of_direct_absorption_at_1_per_μm_eV": 2.68, "onset_above_band_gap_eV": 0.31, "onset_of_direct_absorption_at_10_per_μm_eV": 2.81, "direct_absorption_at_589_nm_per_μm": 0, "efficiency_of_an_ideal_solar_cell_0.5_μm_thick_by_direct_absorption_percent": 10.6}, "ground_state": {"method": "r²SCAN", "program": "dft", "energy_above_hull_meV_per_atom": 28, "magnetic_order": "antiferromagnetic"}, "notes_on_the_results": {"notes": ["Every transition is moved up by 0.51 eV, which makes the least direct gap 2.38 eV, as in HSE06. That is also its band gap.", "The transition across r²SCAN's least direct gap is weak: its Kane energy 2|p|²/m is 0.48 eV, as a mean over polarisations (0.72 across c and 0.00 along c). That is summed over the 4 transitions within about 0.03 eV of the lowest. The first transition at that point whose mean Kane energy is 1 eV or more lies 0.79 eV higher.", "Direct absorption that is under 1 per μm, but can still matter in a thick piece, begins at the least direct gap of 2.38 eV.", "The polarisations' onsets lie close together: their spread, from where one reaches 1 per μm to where all do, is 0.06 eV.", "Up to 9 eV, the mean ε₂, smoothed, has peaks of 8.2 at 3.5 eV, 7.6 at 4.4 eV and 7.7 at 5.1 eV.", "The mean index rises by 0.3175 from 656 to 486 nm, for an Abbe number of 6.0, which doesn't count, since the crystal absorbs at or near those wavelengths.", "Sunlight (AM1.5G) offers 7.8 mA/cm² above the band gap of 2.38 eV, of which a film 500 nm thick on a mirror, with no reflection at its front, absorbs 5.6. With only the radiative loss of a perfect absorber with that gap, a film's efficiency would be 10.6%.", "The remaining notes are on the crystal's structure and ground state.", "Without a U, the gap in r²SCAN of a compound with moments on an open d shell can be several times too narrow."]}, "run_times": {"this_property": ["HSE06 single point with band energies (28 atoms, 16 k-points, bands at 5 k-points, spin-polarised): 85 s on 16 vCPUs (AMD EPYC).", "r²SCAN single point with independent-particle optics, 2 runs (28 atoms, 98 k-points, spin-polarised): 79 s (1 k-point for the optics, 74 empty bands) and 17 min (134 empty bands) on 16 vCPUs (AMD EPYC).", "Together these used 5.4 vCPU-hours."]}}